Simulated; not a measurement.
{"formula": "VB2", "space_group": "P6/mmm", "property": "the elastic constants, and the bulk, shear and Young's moduli", "method": {"name": "small strains, starting from the crystal as relaxed in r²SCAN+rVV10", "program": "our DFT code", "run_in": "r²SCAN+rVV10", "as_run": ["Our DFT code strained the relaxed crystal, in r²SCAN+rVV10."], "in_general": "The cell is strained slightly along each independent direction, its atoms are relaxed, and the elastic constants are read from the stresses, in the ground state's own method and magnetic order. The moduli are Hill's means for a dense polycrystal at 0 K. They say how a perfect crystal gives at first, and nothing of when it yields or breaks. Our DFT code, VASP or ABINIT gives the forces and stresses, and our own scripts fit the constants to them. Outside our DFT code they also relax the atoms, and they correct VASP's stress for its cutoff."}, "notes": ["Our DFT code strained the relaxed crystal, in r²SCAN+rVV10."], "values": {"bulk_modulus_in_GPa": 300, "shear_modulus_in_GPa": 259, "Young's_modulus_in_GPa": 604}, "structure": {"cell": {"a": 2.983, "c": 3.006}, "sites": [["V", "1a", 0, 0, 0], ["B", "2d", "1/3", "2/3", 0.5]], "relaxed_in": "r²SCAN+rVV10", "starting_structure": "a measured one from the Crystallography Open Database"}, "notes_on_the_results": {"notes": ["Elastic constants in GPa (atoms relaxed under strains of about 2%, x along a and y in the plane of a and b): C₁₁ = 725, C₁₂ = 124, C₁₃ = 127, C₃₃ = 520, C₄₄ = 239.", "A polycrystal, by Hill's mean: bulk modulus 300 GPa, shear modulus 259 GPa, Young's modulus 604 GPa, Poisson's ratio 0.16."]}, "run_times": {"this_calculation": ["Our DFT code, r²SCAN+rVV10 relaxation in a fixed cell for the elastic constants, 4 runs (3 atoms, 15,000 k-points): from 4 s (1 step) to 26 s (3 steps) on 16 vCPUs, summing to 50 s."]}}